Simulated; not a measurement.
{"formula": "C15H15NO4", "space_group": "P-1", "property": "Bader charges", "method": {"name": "r²SCAN+rVV10, with Bader's analysis of the density", "program": "our DFT code", "known_error": "In our tests on over 100 crystals, our DFT code's and VASP's mean charges of an element differed by 0.01 e in the median, and by about 0.3 e at most, in perchlorates, where our DFT code's match a calculation with all the electrons."}, "notes": ["Sites are numbered by element in the order of the structure's list, and are given only where an element's atoms differ by 0.05 e or more.", "A Bader charge is not an oxidation state: in a salt it's usually smaller, and in an alloy it also counts how the atoms share the space.", "Our own script averages the atoms' charges, and gives any maximum of the density on a bond between two like atoms of a non-metal or metalloid to those atoms."], "caution": "The crystal's structure or ground state is in some doubt; see the notes after the results.", "values": {"mean_charges_e": {"C": 0.3, "H": 0.1, "O": -1.18, "N": -1.31}, "charges_of_unlike_sites_e": {"C1": -0.04, "C2": -0.02, "C3": -0.04, "C4": -0.03, "C5": 0.01, "C6": -0.01, "C7": 0.52, "C8": 0.43, "C9": 0.6, "C10": 1.62, "C11": 0.58, "C12": 0.49, "C13": -0.04, "C14": 0.53, "C15": -0.08, "H1": 0.04, "H2": 0.07, "H3": 0.08, "H4": 0.07, "H5": 0.1, "H6": 0.06, "H7": 0.06, "H8": 0.11, "H9": 0.02, "H10": 0.07, "H11": 0.63, "H12": 0.08, "H13": 0.03, "H14": 0.04, "H15": 0.03, "O1": -1.14, "O2": -1.11, "O3": -1.23, "O4": -1.22}, "mean_basin_volumes_Å3": {"C": 9.5, "H": 6.2, "O": 15.2, "N": 14.5}}, "structure": {"cell": {"a": 4.265, "b": 11.771, "c": 12.747, "alpha": 84.47, "beta": 82.96, "gamma": 86.13}, "sites": [["C", "2i", -0.0297, 0.2753, 0.3645], ["C", "2i", 0.0326, 0.8904, 0.7318], ["C", "2i", 0.009, 0.0602, 0.824], ["C", "2i", 0.1218, 0.7745, 0.7188], ["C", "2i", 0.1118, 0.9475, 0.8174], ["C", "2i", 0.1707, 0.8807, 0.251], ["C", "2i", 0.1525, 0.0508, 0.3448], ["C", "2i", 0.1638, 0.6141, 0.0543], ["C", "2i", 0.1507, 0.2097, 0.4359], ["C", "2i", 0.1916, 0.4225, 0.7909], ["C", "2i", 0.2538, 0.9343, 0.3342], ["C", "2i", 0.3065, 0.8864, 0.8972], ["C", "2i", 0.3379, 0.3747, 0.6923], ["C", "2i", 0.3508, 0.7101, -0.0013], ["C", "2i", 0.4487, 0.5689, 0.3742], ["H", "2i", 0.0946, 0.6355, 0.6249], ["H", "2i", -0.0093, 0.5919, 0.0047], ["H", "2i", 0.0676, 0.1054, 0.8888], ["H", "2i", 0.2486, 0.7922, 0.2437], ["H", "2i", 0.2582, 0.7244, 0.7748], ["H", "2i", 0.225, 0.2475, 0.5026], ["H", "2i", 0.3172, 0.5387, 0.0731], ["H", "2i", 0.2712, 0.2905, 0.6787], ["H", "2i", 0.3629, 0.9456, 0.9528], ["H", "2i", 0.336, 0.6056, 0.4451], ["H", "2i", 0.4885, 0.922, 0.4566], ["H", "2i", 0.381, 0.4856, 0.3579], ["H", "2i", 0.4885, 0.747, 0.0533], ["H", "2i", 0.5317, 0.8516, 0.8585], ["H", "2i", 0.5201, 0.6761, 0.9354], ["O", "2i", -0.0025, 0.3484, 0.8476], ["O", "2i", 0.1394, 0.7938, 0.9544], ["O", "2i", 0.2392, 0.5149, 0.8192], ["O", "2i", 0.4307, 0.8752, 0.4028], ["N", "2i", 0.2409, 0.1013, 0.4271]], "relaxed_in": "r²SCAN+rVV10", "starting_structure": "a measured one from the Crystallography Open Database"}, "ground_state": {"method": "r²SCAN+rVV10", "program": "our DFT code", "energy_above_hull_meV_per_atom": 225, "magnetic_order": "none"}, "notes_on_the_results": {"notes": ["The remaining notes are on the crystal's structure and ground state.", "Its volume ends 9% smaller than in the measured structure from which it began. The calculation leaves out thermal and zero-point expansion.", "In our tests on crystals of molecules, so narrow a gap in r²SCAN+rVV10 was typically 25 to 40% narrower than HSE06's, which may itself be too narrow."]}, "run_times": {"this_property": ["Our DFT code, r²SCAN+rVV10 single point with Bader charges (70 atoms, 72 k-points): 44 s on 16 vCPUs (AMD EPYC)."]}}